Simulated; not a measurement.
{"formula": "WMn2B", "space_group": "Cmcm", "property": "altermagnetism and spin splitting", "method": {"name": "r²SCAN", "program": "dft", "known_error": "Its classing of a given order agreed with a second analysis for all 137 antiferromagnets in our tests, so it is as sure as the calculated order and structure."}, "notes": ["The values leave out spin–orbit coupling.", "The remaining notes are on the crystal's structure and ground state.", "r²SCAN can give a metal moments that are too large, or that the real one lacks, and can choose the wrong order."], "values": {"is_altermagnet": false, "largest_spin_moment_within_a_sphere_μB": 1.86, "best_other_order_less_best_altermagnet_meV_per_magnetic_atom": -80}, "structure": {"cell": {"a": 3.09, "b": 8.541, "c": 6.559}, "sites": [["W", "4c", 0, 0.058, 0.25], ["Mn", "8f", 0, 0.3538, 0.0538], ["B", "4c", 0, 0.7672, 0.25]], "relaxed_in": "r²SCAN", "starting_structure": "a calculated one, made by putting other elements into a structure from the Materials Project or the Crystallography Open Database and relaxing it with the learned potential PET-OMat"}, "ground_state": {"method": "r²SCAN", "program": "dft", "energy_above_hull_meV_per_atom": 68, "magnetic_order": "antiferromagnetic"}, "notes_on_the_results": {"notes": ["In the calculated order, spins are parallel out to 2.57 Å, and opposed in all of the Mn–Mn pairs at 2.60 Å and in none at 3.09 Å. The real crystal's pattern can be another.", "It isn't an altermagnet, since a translation takes one spin's atoms to the other's, which makes the two spins' bands the same at every k-point. Of the orders that were searched, the best altermagnet lies 80 meV per Mn higher. That compares the best order of each sort on the structure and k-points of the search's rougher runs, and so leaves out what each gains by relaxing."]}}